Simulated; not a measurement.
{"what": "Modifying a surface, as before an etch: added HF, on a rearranged form of bare β-Ga₂O₃(010)", "coverage": "14 HF molecules in the cell, which is 10.2 per nm², or 7 for each (1×1) cell of the unreconstructed face", "series": "The coverage changes, through 1, 4, 7, 10, 14 and 21 in the cell.", "method": "Plane-wave PAW DFT in our DFT code, with a smooth cutoff centred on 570 eV, a Γ-centred 2×2 mesh, a dipole correction, and Gaussian smearing of 0.02 eV, extrapolated to zero. Slabs and gases were relaxed in r²SCAN+rVV10. RPBE, rev-vdW-DF2 and HSE06 are single points on the r²SCAN+rVV10 structures and lattice, and of those only rev-vdW-DF2 has dispersion. The cell keeps the untreated lattice, so a modified layer can be strained. Energies have no zero-point, thermal or spin–orbit terms, and none is a barrier. Each slab's energy had a search for lower electronic states, spin-polarised ones included (a lighter one in HSE06). Each gas is the lowest of a few shapes, in each functional's own lowest spin, which needn't be the measured ground state.", "starting_surface": "Ga₄₈O₇₂, over 137.4 Å². The slab was cut from the bulk crystal, with 6 planes, of which the lowest 2 are held. Its back is bare and relaxed. All that, and any count in its name, describes the surface as it was first made. A further search with nothing added, on learned potentials and then in DFT, found a rearranged form, which is the start here. Its energy against the first, in eV a cell, is -1.19 in r²SCAN+rVV10, -2.11 in RPBE and -1.30 in rev-vdW-DF2. Back bonds broken: 10 Ga–O. New ones: 14 Ga–O. Atoms other than H, N, O, S and halogens that lie over 1.2 Å from the first places that they best match: 4 Ga (up to 4.7 Å). Its top, from which heights count, lies 1.4 Å above the first form's. A real surface needn't have this form.", "search": "Basin hopping with short anneals, on the learned potentials PET-MAD-XS and PET-MAD-S (1.6), which have no spin, tried 15,342 structures, with the added atoms on the surface, in its bonds and beneath it. From the lowest, 200 more were tried on another learned potential. The lowest from a search that began on the surface as it was first made was a start and a candidate too. The lowest structures at a neighbouring coverage (after a further search) and with other added elements were also tried here, first on a learned potential. The surface's own atoms could move, but none was added or lost. A structure didn't count if a molecule had come off (but for a hydride that hydrogen bonds hold), if two like added atoms had bonded, if one lay among the held atoms, or if it stood over 6 Å above the starting top. DFT calculated 20 of them and relaxed 13, with PET-MAD-S choosing the optimiser's steps. The lowest in this cell needn't be the real surface's form, nor one that it can reach.", "known_errors": "This surface's values haven't been checked against measurements. On elemental metals, r²SCAN+rVV10 overbound 14 measured adatoms by a mean 12% of their bonds (0.41 eV), and RPBE erred by 5%. Against nine measured enthalpies of reactions among main-group gases, the bare electronic energies were off by a mean 2% (0.16 eV) in r²SCAN+rVV10, 8% in RPBE, 5% in rev-vdW-DF2 and 2% in HSE06. Against four of tungsten's fluorides, which also lack spin–orbit coupling, r²SCAN+rVV10 overbound by a mean 7% (0.9 eV). Removal energies haven't been checked against measurements, and aren't etch rates. They can jump by several eV between coverages, with how well the hole heals. Of about 1,600 whose remaining atoms another calculation also reached, a fifth were over 10% lower with the rest in its lowest known form. RPBE's removal energies can be far below the others'. In one test each on Si, TiN and HfO₂, relaxing the slabs in RPBE at its own volume raised them by 1, 5 and 19% (up to 0.65 eV), which closed under a fifth of that difference. A second search, twice as hard and from another seed, ended over 0.05 eV a cell above or below the first in 3 of 78 plain overlayers, and in 33 of 76 rebuilt layers. Those 33 differed by a median 3% of the mean reaction energy (0.04 eV), and four by over 10%. On the same structures and one k-point, VASP differed from our DFT code by a mean 0.7% in both 173 reaction energies (0.01 eV) and 100 removal energies (0.03 eV). Lower structures can still have been missed. A rebuilt layer's shift of levels depends on the structure that its search ended in, which all the methods share. In 76 such layers a second search moved it by a mean 22% (0.24 eV) in r²SCAN+rVV10, and by up to 2 eV, with a change of sign. It moved 78 plain overlayers' shifts by a mean 4%, and seven of those by 0.05 to 0.5 eV.", "lowest_structure_in_r²SCAN+rVV10": "Back bonds broken in the cell: 16. Added atoms that lie beneath a neighbour, other than H on N, O or a halogen: 0. Atoms other than H, N, O, S and halogens that lie over 1.2 Å from the starting places that they best match: 4 Ga (up to 2.9 Å). Still whole: 0 of the 14 HF. New bonds among the surface's own atoms: 6 Ga–O. These changes count from the rearranged start. Of the back bonds of the surface as it was first made it breaks fewer (12), so some may only undo that rearrangement. Formed, and still on the surface: 4 H₂O (4 bonded to an atom of the surface).", "reaction_energies_eV (negative is downhill)": [{"reaction": "HF(g) → HF(surface, split or whole)", "mean_from_the_starting_surface": {"r²SCAN+rVV10": -1.77, "RPBE": -1.01, "rev-vdW-DF2": -1.48, "HSE06": -1.45}, "methods_on_its_sign": "they agree", "mean_from_10_to_14_in_the_cell": {"r²SCAN+rVV10": -1.44, "RPBE": -0.87, "rev-vdW-DF2": -1.17, "HSE06": -1.18}}], "taking_off_an_atom": {"about": "The energy to take one atom of the surface into the gas, alone or with ligands from within 5 Å. PET-MAD-S ranked up to 12 unlike atoms that have enough within that reach, mostly with only their own and the nearest others, and DFT relaxed what the easiest of those left behind. That had no further search, so each value is an upper bound on its reaction's energy in this cell. A lone atom was taken from a modified site. Bonds and moves are net changes, since a like atom can drop into the hole. Only these products were tried.", "from_this_surface": [{"leaves_as": "GaF₃(g)", "its_unpaired_electrons_in_r²SCAN+rVV10": 0, "energy_eV": {"r²SCAN+rVV10": 5.31, "RPBE": 2.69, "rev-vdW-DF2": 4.26, "HSE06": 4.14}, "methods_on_the_sign": "they agree", "bonds_cut": {"Ga–O": 3, "Ga–F": 3}, "its_ligands": "It had 3 of its 3 ligands already.", "atoms_tried": 5, "largest_move_of_the_rest_Å": 1.54}, {"leaves_as": "H₂O(g)", "its_unpaired_electrons_in_r²SCAN+rVV10": 0, "energy_eV": {"r²SCAN+rVV10": 1.58, "RPBE": 0.66, "rev-vdW-DF2": 1.34, "HSE06": 1.16}, "methods_on_the_sign": "they agree", "bonds_cut": {"Ga–O": 1}, "its_ligands": "It had 2 of its 2 ligands already.", "atoms_tried": 8, "largest_move_of_the_rest_Å": 0.3}]}, "the_modified_layer": {"about": "All in r²SCAN+rVV10, as means over each group. For the surface's own atoms, two numbers are the values before and after the modification. Bonds are judged by distance. A back bond joins two of the starting surface's atoms, other than H and terminal groups, and counts as broken once it's 25% longer or another atom has gone into it. ICOHP (more negative for a stronger covalent bond, and not a bond energy) and the bond order ICOBI come from our DFT code's own, still provisional projection, and compare only between bonds of the same elements. Bader's charges are left out where their basins are in doubt. Löwdin's depend on the projection, and show only trends.", "added_atoms": [{"atoms": "8 F, bonded to 2 Ga", "height_over_those_Å": 0.94, "Bader_charge_e": -0.75, "Löwdin_charge_e": -0.45, "F–Ga": {"length_Å": 1.929, "range_Å": [1.9, 1.97], "ICOHP_eV": -4.44, "ICOBI": 0.37}}, {"atoms": "6 F, bonded to 1 Ga", "height_over_those_Å": 0.89, "Bader_charge_e": -0.77, "Löwdin_charge_e": -0.51, "F–Ga": {"length_Å": 1.854, "range_Å": [1.78, 1.91], "ICOHP_eV": -5.66, "ICOBI": 0.49}}, {"atoms": "14 H, bonded to 1 O", "height_over_those_Å": 0.34, "Bader_charge_e": 0.65, "Löwdin_charge_e": 0.41, "H–O": {"length_Å": 0.982, "ICOHP_eV": -9.24, "ICOBI": 0.73}}], "lowest_and_highest_added_atom_over_the_starting_top_Å": [-2.63, 1.19], "mean_distance_to_the_nearest_like_added_atom_Å": {"H": 2.07, "F": 2.8}, "the_surface's_atoms": [{"atoms": "4 Ga, bonded to 1 F of the added atoms", "rise_Å": 0.21, "Bader_charge_e": [1.95, 2.04], "change_of_Löwdin_charge_e": 0.02, "back_bonds_an_atom": {"before": 4.5, "kept": 3.5, "broken": 1.0, "new": {"O": 0.5}}, "kept_back_bonds": {"to": "O", "length_Å": [1.912, 1.939], "ICOHP_eV": [-5.11, -4.95], "ICOBI": [0.534, 0.492]}}, {"atoms": "2 Ga, bonded to 2 F of the added atoms", "rise_Å": -0.07, "Bader_charge_e": [1.95, 2.07], "change_of_Löwdin_charge_e": 0.03, "back_bonds_an_atom": {"before": 5.0, "kept": 4.0, "broken": 1.0}, "kept_back_bonds": {"to": "O", "length_Å": [2.021, 1.946], "ICOHP_eV": [-4.02, -4.72], "ICOBI": [0.428, 0.452]}}, {"atoms": "2 Ga, bonded to 3 F of the added atoms", "rise_Å": 0.2, "Bader_charge_e": [1.88, 2.12], "change_of_Löwdin_charge_e": 0.09, "back_bonds_an_atom": {"before": 4.0, "kept": 3.0, "broken": 1.0}, "kept_back_bonds": {"to": "O", "length_Å": [1.887, 1.96], "ICOHP_eV": [-5.22, -4.55], "ICOBI": [0.575, 0.445]}}, {"atoms": "2 Ga, bonded to 4 F of the added atoms", "rise_Å": 1.44, "Bader_charge_e": [1.95, 2.14], "change_of_Löwdin_charge_e": 0.15, "back_bonds_an_atom": {"before": 5.0, "kept": 1.0, "broken": 4.0, "new": {"O": 1.0}}, "kept_back_bonds": {"to": "O", "length_Å": [2.013, 1.907], "ICOHP_eV": [-3.95, -5.11], "ICOBI": [0.41, 0.499]}}, {"atoms": "6 O, bonded to 1 H of the added atoms", "rise_Å": -0.51, "Bader_charge_e": [-1.29, -1.29], "change_of_Löwdin_charge_e": 0.07, "back_bonds_an_atom": {"before": 2.7, "kept": 1.3, "broken": 1.3, "new": {"Ga": 0.7}}, "kept_back_bonds": {"to": "Ga", "length_Å": [1.889, 1.912], "ICOHP_eV": [-5.68, -5.28], "ICOBI": [0.576, 0.511]}}, {"atoms": "4 O, bonded to 2 H of the added atoms", "rise_Å": 0.13, "Bader_charge_e": [-1.24, -1.25], "change_of_Löwdin_charge_e": 0.11, "back_bonds_an_atom": {"before": 2.5, "kept": 1.0, "broken": 1.5}, "kept_back_bonds": {"to": "Ga", "length_Å": [1.874, 2.035], "ICOHP_eV": [-5.96, -3.95], "ICOBI": [0.674, 0.388]}}], "broken_back_bonds_in_the_cell": 16}, "levels_eV": {"about": "The edges are the highest filled and lowest empty levels on the mesh, from the vacuum over the top face. The whole slab's are often states of its untreated back, so the upper half's take only levels with a third or more of their weight above about the starting slab's middle, and can jump by 1 eV or more as a level crosses that share. They are a thin slab's, which may be surface states, and aren't the bulk's ionisation energy or electron affinity.", "edges": {"r²SCAN+rVV10": {"before": {"whole_slab": [-7.34, -5.38], "upper_half": [-7.34, -4.66]}, "after": {"whole_slab": [-7.1, -4.94], "upper_half": [-8.22, -3.76]}}, "HSE06": {"before": {"whole_slab": [-8.12, -5.04], "upper_half": [-8.12, -4.31]}, "after": {"whole_slab": [-7.98, -4.63], "upper_half": [-9.11, -3.44]}}}, "rise_of_the_vacuum_level_over_the_held_atoms'_potential": {"r²SCAN+rVV10": -0.38, "RPBE": -0.34, "rev-vdW-DF2": -0.36, "HSE06": -0.34}}, "other_structures": {"others_that_r²SCAN+rVV10_relaxed_to_within_0.01_to_0.2_eV_a_cell": 6, "some_with_other_sites_or_bonds (which needn't be the next lowest)": [{"r²SCAN+rVV10_energy_above_this_one_eV_a_cell": 5.04, "added_atoms": "8 F bonded to 1 Ga; 8 H bonded to 1 O; 6 H bonded to 1 F; 4 F bonded to 1 Ga and 1 H; 2 F bonded to 1 H. Broken bonds of the surface's own: 0."}]}, "structure": {"about": "Relaxed in r²SCAN+rVV10, in Cartesian Å, and without its 60 deepest atoms.", "cell": [[11.595, 0.0, 0.0], [-2.913, 11.854, 0.0], [0.0, 0.0, 27.0]], "added": ["F 5.73 5.97 12.34", "F -0.07 5.97 12.34", "F 2.86 5.97 12.28", "F 8.66 5.97 12.28", "H 3.18 8.25 11.27", "H 8.97 8.25 11.27", "F 1.50 7.89 11.15", "F 7.30 7.89 11.15", "F 1.04 11.75 11.11", "F 6.84 11.75 11.11", "F 7.30 4.09 10.97", "F 1.50 4.09 10.97", "F 4.19 4.08 10.96", "F 9.99 4.08 10.96", "H 4.59 8.64 10.66", "H -1.21 8.64 10.66", "H 6.02 2.40 10.45", "H 0.22 2.40 10.45", "H 0.45 10.45 10.43", "H 6.25 10.45 10.43", "H 0.77 8.93 10.26", "H 6.57 8.93 10.26", "F 3.00 9.88 9.36", "F 8.80 9.88 9.36", "H -1.93 11.29 8.85", "H 3.86 11.29 8.85", "H 4.26 8.73 8.52", "H -1.54 8.73 8.52"], "others": ["O 4.13 8.01 11.25", "O -1.67 8.01 11.25", "Ga 1.36 6.02 11.08", "Ga 7.15 6.02 11.08", "Ga 4.32 6.04 11.06", "Ga -1.48 6.04 11.06", "O 0.29 9.69 9.81", "O 6.09 9.69 9.81", "O 5.73 5.98 9.81", "O -0.06 5.98 9.81", "O 2.82 5.92 9.74", "O 8.62 5.92 9.74", "Ga 4.12 0.98 9.71", "Ga 9.92 0.98 9.71", "O 5.75 1.86 9.68", "O -0.04 1.86 9.68", "O 2.68 2.04 9.58", "O 8.48 2.04 9.58", "Ga 2.88 3.90 9.57", "Ga 8.67 3.90 9.57", "Ga -0.08 4.90 8.31", "Ga 5.72 4.90 8.31", "Ga 1.30 1.87 8.23", "Ga 7.10 1.87 8.23", "Ga 2.74 6.95 8.19", "Ga 8.54 6.95 8.19", "O 7.26 3.87 8.18", "O 1.47 3.87 8.18", "O -1.43 11.80 8.18", "O 4.37 11.80 8.18", "O 1.38 11.83 8.18", "O 7.18 11.83 8.18", "Ga 1.52 9.91 8.15", "Ga 7.32 9.91 8.15", "O 4.13 4.01 8.14", "O 9.93 4.01 8.14", "O -1.47 7.89 8.04", "O 4.33 7.89 8.04", "O 1.31 8.02 8.02", "O 7.10 8.02 8.02", "O -0.01 5.89 6.74", "O 5.79 5.89 6.74", "O 0.10 1.92 6.72", "O 5.90 1.92 6.72", "O 2.79 5.93 6.67", "O 8.59 5.93 6.67", "O 2.73 2.05 6.67", "O 8.53 2.05 6.67", "O 0.09 9.80 6.65", "O 5.88 9.80 6.65", "Ga 4.30 1.02 6.64", "Ga 10.10 1.02 6.64", "O 2.73 9.93 6.64", "O 8.53 9.93 6.64", "Ga -0.06 7.80 6.64", "Ga 5.74 7.80 6.64", "Ga -1.47 10.80 6.60", "Ga 4.32 10.80 6.60", "Ga 2.97 4.03 6.58", "Ga 8.77 4.03 6.58"]}, "run_times": ["r²SCAN+rVV10 relaxation of the starting surface in our DFT code, with other functionals' single points, 2 runs (120 atoms): 892 to 924 s each on 16 vCPUs (AMD EPYC, Intel Xeon 6975P-C).", "r²SCAN+rVV10 relaxations of a gas in our DFT code, with other functionals' single points, 3 runs (2 to 4 atoms): 88 to 1,851 s each on 8 vCPUs (AMD EPYC, Intel Xeon).", "relaxations with the treatment undone, on the learned potential PET-MAD-S (1.6): 38 s on 16 vCPUs (AMD EPYC).", "HSE06 single points in our DFT code, from r²SCAN+rVV10's states, 2 runs (120 to 145 atoms): 2,570 to 3,115 s each on 32 vCPUs (Intel Xeon).", "basin hopping on the learned potentials PET-MAD-XS and PET-MAD-S (1.6), 3 runs (148 atoms): 3,045 to 6,045 s each on 16 vCPUs (AMD EPYC).", "random changes to structures, with no calculation: 10 s on 4 vCPUs (AMD EPYC).", "relaxations with a learned potential, and not DFT, 3 runs (148 atoms): 2 to 34 s each on one shared H100.", "r²SCAN+rVV10 relaxations of a coverage's candidates in our DFT code, with other functionals' single points (148 atoms): 5,084 s on 16 vCPUs (Intel Xeon).", "r²SCAN+rVV10 relaxations of the surfaces that products leave behind, in our DFT code, with other functionals' single points (144 atoms): 3,271 s on 16 vCPUs (AMD EPYC)."]}